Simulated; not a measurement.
{"formula": "CaGaAlSe4", "space_group": "P4/nbm", "property": "lattice thermal conductivity", "of": {"temperature_K": 300}, "method": {"name": "the phonons' Boltzmann equation with three-phonon, four-phonon and isotope scattering, and wave-like tunnelling between branches, on forces from r²SCAN+rVV10", "program": "The DFT code, phono3py 4.13 and FourPhonon 1.3, with our own scripts for the force constants", "known_error": "In our test of r²SCAN near 300 K on 44 crystals that are bonded in three dimensions, it lay typically 13% above single crystals' measured values and 50% above polycrystals', and one in ten was off by a factor of 2."}, "notes": ["The crystal is taken as perfectly ordered, and any mixing of its elements on one kind of site, as in a solid solution, would usually lower the conductivity, and greatly if their masses differ widely.", "The conductivity is a mean over directions, for the perfect lattice as it is at 0 K, whether or not that survives to this temperature.", "The force constants were fitted to the forces in 72 randomly displaced supercells, with Born charges found by perturbation theory with r²SCAN.", "The strongest bonds set the cubic forces' share, which says little of a loosely held atom.", "The carriers' medians are weighted by the heat that each mode carries, and that of the free path needn't be the product of the other two. These medians follow whichever modes still carry the heat, so more scattering can raise them.", "The carriers' speed along a direction is only its part that way, and the figures that name no direction are of the mean.", "Branches are counted from the lowest at each wavevector.", "The phonons' mesh has 729 wavevectors, and a listed mode's share of the heat is that of all its equivalent wavevectors together. The modes nearest Γ also stand for the longer waves that the mesh misses, so their shares, and those of the lowest frequencies, depend on the mesh.", "Tunnelling between branches is in the conductivity, and is left out of the shares of the heat and of the medians.", "Wavevectors q are in the reciprocal axes of the conventional cell.", "The remaining notes are on the crystal's structure and ground state.", "The gap in r²SCAN+rVV10 is typically 20 to 30% too narrow, by our tests."], "structure": {"origin_choice": 2, "cell": {"a": 7.474, "c": 6.202}, "sites": [["Ca", "2a", 0.25, 0.25, 0], ["Ga", "2c", 0.75, 0.25, 0], ["Al", "2d", 0.75, 0.25, 0.5], ["Se", "8m", 0.0757, 0.9243, 0.249]], "relaxed_in": "r²SCAN+rVV10", "starting_structure": "a calculated one, made by putting other elements into a structure from the Materials Project or the Crystallography Open Database and relaxing it with the learned potential PET-OMat"}, "values": {"conductivity_W_per_m_K": 2.5, "conductivity_by_axis_W_per_m_K": {"a": 1.8, "b": 1.8, "c": 3.9}, "isotopically_pure_conductivity_W_per_m_K": 2.5, "conductivity_in_100_nm_grains_W_per_m_K": 1.8, "conductivity_by_axis_within_one_100_nm_grain_W_per_m_K": {"a": 1.3, "b": 1.3, "c": 2.7}, "frequency_below_which_heat_is_carried_in_100_nm_grains_cm-1": {"50%": 60, "90%": 192}, "percent_of_heat_by_the_lowest_three_branches_in_100_nm_grains": 55, "lattice_thermal_diffusivity_mm2_per_s": 1.6, "isochoric_heat_capacity_MJ_per_m3_K": 1.56, "heat_carriers": {"median_free_path_nm": 21, "median_speed_km_per_s": 2.3, "median_lifetime_ps": 8.2, "percent_of_heat_capacity_that_carries_half_the_heat": 1.1}, "heat_carriers_along_the_best_direction": {"median_speed_km_per_s": 1.8, "median_lifetime_ps": 9.5, "percent_of_heat_capacity_that_carries_half_the_heat": 0.66}, "heat_carriers_along_the_worst_direction": {"median_speed_km_per_s": 1.6, "median_lifetime_ps": 8.1, "percent_of_heat_capacity_that_carries_half_the_heat": 0.71}, "frequency_below_which_heat_is_carried_cm-1": {"50%": 48, "90%": 144}, "percent_of_heat_by_frequency_cm-1": {"0 to 50": 51, "50 to 100": 33, "100 to 150": 7, "150 to 200": 3, "200 to 250": 1, "250 to 300": 3, "over 300": 3}, "percent_of_heat_by_branch": {"1": 16, "2": 22, "3": 27, "4": 2, "5": 4, "6": 2, "7 to 42": 26}, "modes_that_carry_the_most_heat": [{"branch": 3, "at": "q = (0, 0, 1/9)", "equivalent_wavevectors": 2, "frequency_cm-1": 31, "speed_km_per_s": 5.0, "lifetime_ps": 69, "percent_of_heat": 5.3}, {"branch": 3, "at": "q = (1/9, 0, 1/9)", "equivalent_wavevectors": 8, "frequency_cm-1": 34, "speed_km_per_s": 4.5, "lifetime_ps": 20, "percent_of_heat": 3.8}, {"branch": 1, "at": "q = (1/9, 0, 0)", "equivalent_wavevectors": 4, "frequency_cm-1": 12, "speed_km_per_s": 2.4, "lifetime_ps": 120, "percent_of_heat": 3.0}, {"branch": 3, "at": "q = (1/9, 0, 2/9)", "equivalent_wavevectors": 8, "frequency_cm-1": 61, "speed_km_per_s": 4.3, "lifetime_ps": 20, "percent_of_heat": 2.6}, {"branch": 2, "at": "q = (1/9, 1/9, 1/9)", "equivalent_wavevectors": 8, "frequency_cm-1": 25, "speed_km_per_s": 2.6, "lifetime_ps": 38, "percent_of_heat": 2.2}, {"branch": 1, "at": "q = (1/9, 0, 1/9)", "equivalent_wavevectors": 8, "frequency_cm-1": 18, "speed_km_per_s": 2.3, "lifetime_ps": 38, "percent_of_heat": 1.9}, {"branch": 3, "at": "q = (1/9, 1/9, 1/9)", "equivalent_wavevectors": 8, "frequency_cm-1": 38, "speed_km_per_s": 4.1, "lifetime_ps": 14, "percent_of_heat": 1.9}, {"branch": 2, "at": "q = (2/9, 1/9, 1/9)", "equivalent_wavevectors": 16, "frequency_cm-1": 33, "speed_km_per_s": 2.5, "lifetime_ps": 21, "percent_of_heat": 1.7}], "heat_capacity_weighted_anharmonic_linewidth_percent_of_frequency": 1.9, "cubic_forces_at_classical_thermal_displacements_percent_of_harmonic": 17, "four_phonon_percent_of_heat_carrying_phonons_scattering": 10, "tunnelling_percent_of_conductivity": 5}, "ground_state": {"method": "r²SCAN+rVV10", "program": "dft", "energy_above_hull_meV_per_atom": 13, "magnetic_order": "none"}, "notes_on_the_results": {"notes": ["The conductivity would be 12% higher without four-phonon scattering, and unchanged in the relaxation-time approximation.", "Our own correction for the longest sound waves, which phono3py's mesh samples poorly, gives 11% of the conductivity.", "The grains' walls are taken to scatter every phonon. The conductivity in grains includes 0.13 W/(m K) of tunnelling, which was calculated again with the walls' scattering added to the modes' widths. The values by axis within one grain include tunnelling.", "Tunnelling isn't calculated again for the mean values without four-phonon scattering and with one isotope of each element, but is held at 0.13 W/(m K).", "By the fitted force constants, the lowest optical mode at Γ is 65 cm⁻¹, moving the atoms mostly perpendicular to c, with 100% of its kinetic energy on Se; and the lowest mode of the waves that double the cell, at Z, is 47 cm⁻¹, moving the atoms mostly perpendicular to c, with 63% of its kinetic energy on Se, 22% on Ga and 15% on Ca. A mode can be low because its atoms are heavy, so these shares needn't show which atom is held most loosely.", "A separate calculation of its harmonic spectrum, by frozen waves, found no imaginary mode at its own wavevectors."]}, "run_times": {"this_property": ["Drawing of randomly displaced supercells: 1 s on 4 vCPUs (AMD EPYC).", "r²SCAN+rVV10 single point, 76 runs: from 8 s (42 atoms, 6 k-points) to 38 s (70 atoms, 12 k-points) on 16 vCPUs (AMD EPYC), summing to 24 min.", "r²SCAN DFPT permittivity and Born charges with their ground state (14 atoms, 48 k-points, further k-points of its own for the field's response): 34 s on 16 vCPUs (AMD EPYC).", "phono3py and FourPhonon, phonon Boltzmann transport with three-phonon scattering and randomly sampled four-phonon processes, after a fit of force constants to given forces (14 atoms, 729 three-phonon q-points): 3.7 min on 16 vCPUs (AMD EPYC).", "Together these used 7.5 vCPU-hours."]}}